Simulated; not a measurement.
{"formula": "Y2O3", "space_group": "Ia-3", "property": "point defect", "of": {"defect": "Li on Y's site", "site": ["Y", "8a", 0, 0, 0]}, "method": {"name": "HSE06 supercell at one k-point, with the atoms relaxed from where r²SCAN left them after a search in PBEsol, and corrected for its size, with r²SCAN's changes of energy in a larger supercell of 160 atoms", "program": "VASP 6.6.1, with our DFT code for the band gap and the permittivities, and pydefect 0.10.1 for the correction", "known_error": "This sort of defect wasn't checked systematically, but donors' levels deeper than 0.1 eV were 0.3 eV from measured ones on average, and anion vacancies' 0.5 eV; it binds localised holes less deeply than our study in r²SCAN, by up to 2 eV in the widest gaps; those tests had no larger supercell and no relaxation in the hybrid. This method failed a later check on impurities of many sorts, though it would have passed without the cases in Ge. It missed 11 of 52 measured levels, and we allowed at most a fifth. With each missed one put at a band edge, it was off by 17% of the gap on average, and a guess of mid-gap by 24%. That leaves out 54 more, which it hadn't settled or hadn't been run for. Of the 33 in hosts other than Ge it missed 2, and was off by 9%, against that guess's 24%."}, "notes": ["The remaining notes are on the crystal's structure and ground state.", "The gap in r²SCAN is typically 20 to 30% too narrow, by our tests."], "caution": "Some of these results are doubtful; see the notes after them.", "values": {"host_band_gap_eV": 5.65, "stable_charges": null, "transition_levels": [{"charges": "+3/+2", "above_valence_band_eV": 0.26, "below_conduction_band_eV": 5.39}, {"charges": "+2/+1", "above_valence_band_eV": 1.16, "below_conduction_band_eV": 4.49}, {"charges": "+1/0", "above_valence_band_eV": null, "below_conduction_band_eV": null}, {"charges": "0/-2", "above_valence_band_eV": null, "below_conduction_band_eV": null}]}, "structure": {"cell": {"a": 10.61}, "sites": [["Y", "8a", 0, 0, 0], ["Y", "24d", 0.2826, 0, 0.25], ["O", "48e", 0.0983, 0.1408, 0.6299]], "relaxed_in": "r²SCAN", "starting_structure": "a measured one from the Crystallography Open Database"}, "ground_state": {"method": "r²SCAN", "program": "our DFT code", "energy_above_hull_meV_per_atom": 0, "magnetic_order": "none"}, "notes_on_the_results": {"notes": ["Charges from +4 to −2 were calculated, in a supercell of 80 atoms whose images lie 10.6 Å apart. There, at one mean-value k-point, away from Γ, VASP relaxed 93 defect structures with PBEsol, and then, with r²SCAN, the best at each charge that the defect held. A relaxation stops, often at its first step in the second functional, once it is predicted to gain under 4 meV more in the first or 8 meV in the second, and that gain is counted. One that runs out of steps may have up to 50 meV left. The size correction (after Kumagai and Oba) uses a static permittivity of 12.8. Each of two sites of Y had its own search through the charges. The numbers here are for the site Y1, on which the defect costs least in PBEsol at a charge of −2.", "VASP then relaxed the perfect cell and seven of the defect's structures in HSE06, on the same lattice. The perfect cell's atoms moved by up to 0.01 Å, which gained 0.01 eV, and the defect's structures were given the same moves beforehand. The valence-band top is the perfect cell's highest level, moved by r²SCAN's step from its k-point to the true top, and the gap of 5.7 eV is HSE06's by our DFT code.", "The study in r²SCAN has these doubts. The closed shell at a charge of 0 came out unstable beside a stable open one, from whose structure it wasn't started. So a lower form or spin of it may have been missed, and its energy and levels aren't settled. By this method a hole also traps itself in the perfect crystal, by 0.51 eV, so no more than the rest of its depth binds it to the defect. The hybrid started only from its structures, so a level beside a charge of 0 isn't settled here either.", "With r²SCAN, VASP also relaxed the states that are stable or nearly so in a larger supercell, of 160 atoms whose images lie 15.0 Å apart, and corrected them likewise. That changed their energies by +0.08 eV at +2, +0.08 eV at +1, +0.02 eV at 0, −0.01 eV at −1 and +0.01 eV at −2. HSE06 wasn't run in that cell, and its energies at those charges are given the same changes.", "As the Fermi level rises through the gap, the defect's charge seems to go from +3 to +2, then +1, then 0, then −2. (+3/+2) lies 0.26 eV above the valence-band top and 5.39 eV below the conduction-band bottom. (+2/+1) lies 1.16 eV above the valence-band top and 4.49 eV below the conduction-band bottom. (+1/0) isn't settled, and came out 1.19 eV above the valence-band top and 4.46 eV below the conduction-band bottom. (0/−2) isn't settled, and came out 1.30 eV above the valence-band top and 4.35 eV below the conduction-band bottom. It takes more than one electron at once, but there the charge −1 lies 0.05 eV higher, so near that a negative U isn't shown.", "Counting from the valence-band top, the study from r²SCAN's energies, in the same gap, has (+2/+1) at 0.92 eV; (+1/−1) unsettled at 0.99 eV; (−1/−2) at 1.62 eV. That study's energy at a charge of −1 isn't plain r²SCAN's, whose self-interaction tends to spread a carrier. The trapped hole's energy is taken from its orbital, as calculated in the same structure without that carrier. Not all of that study's levels are settled.", "At a charge of −2, it has 3 O at 2.14 to 2.24 Å, where Y had 6 O at 2.29 Å (of which 3 O are now 2.63 to 2.74 Å away), and lies 0.3 Å off the site. At a charge of 0, it has 5 O at 2.01 to 2.44 Å, where Y had 6 O at 2.29 Å (of which 1 O is now 2.65 Å away), and lies 0.4 Å off the site, and one O atom has moved 1.0 Å towards the defect's site, and two O have formed a bond of 1.49 Å. At a charge of +1, with one unpaired electron and 86% of the atoms' spin on two O, it has 4 O at 1.95 to 2.15 Å, where Y had 6 O at 2.29 Å (of which 2 O are now 2.74 to 2.91 Å away), and lies 0.7 Å off the site, and one O atom has moved 1.6 Å towards the defect's site, and two O have formed a bond of 1.33 Å. At a charge of +2, it has 4 O at 1.99 Å, where Y had 6 O at 2.29 Å (of which 2 O are now 2.63 to 2.75 Å away), and lies 0.8 Å off the site, and one O atom has moved 2.0 Å off its site, and two O have formed a bond of 1.44 Å. At a charge of +3, with one unpaired electron and 75% of the atoms' spin on one O, it has 4 O at 1.94 to 2.11 Å, where Y had 6 O at 2.29 Å (of which 2 O are now 2.53 to 2.80 Å away), and lies 0.8 Å off the site, and one O atom has moved 2.0 Å off its site, and two O have formed a bond of 1.44 Å.", "The defect's own relaxation in HSE06 gained 0.20 eV at +3, 0.09 eV at +2, 0.15 eV at +1, 0.06 eV at 0, 0.01 eV at −1 and 0.01 eV at −2. With self-interaction taken out, the study in r²SCAN traps a hole 1.62 eV from the valence-band top, at a charge of −1. Methods can differ by half an eV or more on such a carrier, even on one structure.", "The following capture's numbers are only for information, and aren't settled, since one of its two states isn't counted as stable. At a charge of 0 the defect can capture an electron from the conduction-band bottom, which frees 4.30 eV. The atoms then move, by 6.4 amu^½ Å in mass-weighted distance, and give 4.13 eV to phonons, so the emission peaks at 0.17 eV. Of that relaxation, 0.31 eV is the correction for the cell's size, mostly for the ions' polarisation beyond it. The motion and its forces are only those within the cell. By the forces that set off that motion, the phonons' mean energy is 34 meV, and so the Huang–Rhys factor is 122. That makes the band 0.88 eV wide at half its height in the cold, and 1.16 eV at 300 K. The two states' parabolas cross 0.00 eV up, which is the classical barrier to capture without light. Any error in HSE06's gap passes into these energies. This capture is at the level (0/−1), 1.35 eV above the valence-band top and 4.30 eV below the conduction-band bottom. That isn't among the levels above, since the state at a charge of −1 misses being stable by 0.05 eV where it comes nearest. In that state, with one unpaired electron and 75% of the atoms' spin on one O, it has 3 O at 2.06 to 2.17 Å, where Y had 6 O at 2.29 Å (of which 3 O are now 2.67 to 2.85 Å away), and lies 0.5 Å off the site.", "At a charge of +2 at least one starting structure didn't settle, or rearranged the whole cell, and is left out. That near the valence-band top, and at so high a charge, (+3/+2) may not lie in the gap at all, given the error of the correction for the cell's size.", "The levels on the other site are only for information, and are from r²SCAN's energies in the first supercell, counted from HSE06's valence-band top. On Y2 it costs 0.02 eV less in mid-gap, and has (+2/+1) at 0.53 eV; (+1/−1) unsettled at 1.17 eV; (−1/−2) at 1.68 eV.", "This Li has no valence electron left to give once the defect's charge is −2, so at 0 and +2 the further holes are on the host's atoms. Only the nearest neighbours are listed, so longer bonds may be left out. An element's sites are numbered in the order in which the structure lists them.", "HSE06 often makes so wide a gap too narrow, by a few tenths of an eV or, in the widest, by over 2 eV, so levels may lie further from one edge or both than is given, and one just inside the true gap may be missed.", "This defect has no settled list of stable charges in r²SCAN, HSE06 or DD-RSH-CAM, so the functionals aren't compared on those, or on whether it has donor or acceptor levels. Of the levels that can be compared, (+3/+2) differs most: HSE06 and DD-RSH-CAM put it 5% and 23% of the way up their gaps, and differ by 18% of the gap. Levels that aren't settled in r²SCAN, HSE06 or DD-RSH-CAM are left out of this comparison, and the functionals may differ more on those. These results aren't independent: each hybrid starts from r²SCAN's structures and spins and tries no other charge, and r²SCAN takes HSE06's band edges.", "Across a series of dopants on Y's site in this crystal, r²SCAN, HSE06 and DD-RSH-CAM mostly agree on the trend of the levels that all three give as values. Among 10 dopants, 11 pairs of those levels have the same charges and lie at least 5% of the gap apart in some functional, and all three put 9 of these pairs in the same order. That leaves out any level that one of them doesn't settle, on which they may agree less. On whether a dopant can turn positive, negative, both or neither anywhere in the gap, they agree for 6 of the 8 whose stable charges all three give.", "The remaining notes are on the crystal's structure and ground state.", "Only estimates put some other structures of this formula higher, so one may still be lower. They rest partly on a stored DFT result in ABINIT's r²SCAN, shifted by a fit to the scale of our DFT code's r²SCAN, and partly on structures that a learned potential relaxed, and DFT didn't."]}, "run_times": {"this_property": ["Our DFT code, r²SCAN single point (40 atoms, 3×3×3 k-mesh): 11 s on 4 vCPUs (Intel Xeon 6975P-C).", "Our DFT code, HSE06 single point with band energies (40 atoms, 2×2×2 k-mesh, bands at 2 k-points): 1.7 min on 16 vCPUs (AMD EPYC).", "Our DFT code, r²SCAN single point with band energies (40 atoms, 32 k-points, bands at 4 k-points): 79 s on 4 vCPUs (AMD EPYC 7R43).", "Our DFT code, r²SCAN DFPT Γ-point phonons, permittivity and Born charges with their ground state (40 atoms, 3×3×3 k-mesh, further k-points of its own for the field's response): 6 s on one H100 GPU.", "pydefect, finite-size charge corrections, 116 runs: 2 to 6 s each on 4 vCPUs, summing to 5.1 min.", "Its runs, timed or not, include those on the perfect crystal, and the semilocal search for the defect's structures."]}}